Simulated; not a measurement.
{"formula": "K2BaPu2O7", "space_group": "I4/mmm", "property": "band gap", "method": {"name": "HSE06, without phonons or spin–orbit coupling", "program": "dft", "known_error": "We have no test on such magnets, and in our tests on four magnetic dioxides of actinides HSE06 missed the measured gap by 0.3 eV on average."}, "notes": ["HSE06 with spin–orbit coupling isn't set up here for magnets.", "Spin–orbit coupling, which is left out, splits a partly filled f shell, and may change this gap markedly.", "Coordinates of k are in the reciprocal axes of the conventional cell.", "The remaining notes are on the crystal's structure and ground state.", "A partly filled 5f shell has several states in r²SCAN, and a calculation can end in one that is up to 0.1 eV per atom above the lowest, with another gap and another ranking of the magnetic orders.", "r²SCAN puts the filled 5f levels of plutonium too high and the empty ones too low, so the real gap may be much wider than r²SCAN's, as it was by 1.5 to 2 eV in our tests of three dioxides.", "r²SCAN can choose the wrong magnetic order, or give one to a crystal that really has none."], "caution": "The crystal's structure or ground state is in some doubt; see the notes after the results.", "values": {"band_gap_eV": 2.4, "gap_type": "indirect", "valence_top_at": "Γ", "conduction_bottom_at": "zone-boundary point k = (0.5, 0.5, 0)", "least_direct_gap_eV": 2.69, "least_direct_gap_at": "zone-boundary point k = (0.5, 0, 0.5)", "band_gap_with_spin_orbit_eV": null}, "structure": {"cell": {"a": 4.353, "c": 21.758}, "sites": [["K", "4e", 0, 0, 0.1899], ["Ba", "2a", 0, 0, 0], ["Pu", "4e", 0, 0, 0.4011], ["O", "2b", 0, 0, 0.5], ["O", "4e", 0, 0, 0.3117], ["O", "8g", 0, 0.5, 0.0907]], "relaxed_in": "r²SCAN", "starting_structure": "a calculated one from the Alexandria database"}, "ground_state": {"method": "r²SCAN", "program": "dft", "energy_above_hull_meV_per_atom": 11, "band_gap_eV": 0.52, "band_gap_with_spin_orbit_eV": 0.48, "magnetic_order": "antiferromagnetic"}, "notes_on_the_results": {"notes": ["The remaining notes are on the crystal's structure and ground state.", "The ground state's moments on plutonium are the spins alone, without the orbital moments that spin–orbit coupling brings. The real moments on plutonium, and their order, may be quite different, or they may vanish.", "A distortion to a lower symmetry shifts atoms by up to 0.02 Å, which is averaged out in the structure that is given."]}, "run_times": {"this_property": ["HSE06 single point with band energies, 2 runs (12 atoms, 35 k-points, bands at 5 k-points, spin-polarised): 7.3 to 8.2 min each on 16 vCPUs.", "PBEsol+U single point, 2 runs (12 atoms, 20 k-points, spin-polarised): 20 to 32 s each on 4 vCPUs (Intel Xeon).", "PBEsol+U search for the lowest filling of the orbitals (12 atoms, 20 k-points, spin-polarised, light settings): 66 s on 4 vCPUs (Intel Xeon).", "Together these used 4.3 vCPU-hours."]}}